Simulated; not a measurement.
{"property": "core-level binding energies and their shifts (XPS)", "surface": "Si(100)-(2×1), with one H on each dimer atom", "species": "Br2 (bromine), after a reaction on the surface. It is split into 2 × Br (bonded to the surface's Si). Within the adsorbate 1 Br–Br bond opened. Within the slab 1 Si–Si bond opened.", "structure_from": "r²SCAN+rVV10 in our DFT code relaxed it, after a search with a learned potential. That search was for the whole adsorbate and met this product on the way, so other products may lie lower, and the barrier to it wasn't calculated. In that functional it lies at -2.86 eV from the clean slab and the free adsorbate.", "series": ["Core levels of the products of the adsorption of the halogens on Si(100)-(2×1), with one H on each dimer atom, changing the halogen", "Core levels of the products of the adsorption of Br2 on the metals, nitrides and oxides that meet in selective deposition, changing the surface", "Core levels of the products of the adsorption of Br2 on Si(100), changing how the surface is ended"], "slab": "The slab was cut from the bulk crystal, with 7 atomic layers and an H-capped back. The lowest 2 layers and their H are held. Here its cell has 56 Si, 24 H and 2 Br in all, on 1.18 nm², which makes 0.85 of the added species per nm². This is the flat monohydride, whereas a wafer that was last cleaned in HF is rougher and richer in H.", "definition": "A binding energy is the energy that takes one electron out of that atom's core shell, with the other electrons relaxed and the nuclei held, as in the main line of an X-ray photoelectron spectrum (XPS). It counts from the clean face's vacuum level, with the substrate's own lines held where they are on the clean face, as spectra are aligned in practice. A measured spectrum counts from the sample's Fermi level, and so lies several eV lower, so it's the distances between the lines here, the substrate's included, that compare with one. A shift is this line less the other, so that a positive one is a higher binding energy. Its initial-state part is the change in the depth of the shell's Kohn–Sham level without a hole, and its final-state part is the rest, which is negative where the hole is better screened. Satellites, multiplets and vibrations are left out.", "method": "Plane-wave PAW DFT in VASP 6.6.1, in r²SCAN, HSE06 and PBEsol, all on that one structure, with a cutoff of 450 eV, real-space projectors, Gaussian smearing of 0.05 eV, a shifted 2×2 mesh, and the Coulomb kernel cut off across the vacuum. The PAW files are Si_GW, H and Br_GW. Each energy is the difference of two self-consistent total energies, with and without the hole (ΔSCF). The hole is spherical and has no spin, and the rest of the core is frozen. The runs have no spin. The electron leaves the slab. Our own classical correction turns the thin slab, with a hole in every cell, into a thick solid with one hole. It treats the hole as a charge in a layered dielectric (after Komsa and Pasquarello, Phys. Rev. Lett. 110, 095505, 2013), whose permittivity is the slab's own answer to a field in r²SCAN. With a hole the bands' fillings are held, with few or no empty bands, so VASP's warnings of too few bands and of their order are expected. The energy is minimised until a step gains under 3 meV, or for at most 16 steps (twice, if those still gain over 30), in PBEsol from the ground state's orbitals, and then in each other functional from the last one's. That aims at the state which grows out of the ground state, though where the hole pulls an empty level down, electrons can drift into it. HSE06 took one point of that mesh, plus r²SCAN's change from there to the whole mesh. Charges are Bader's, from critic2, and count the hole's own. They're only a rough guide to a shift, since a hole makes its atom's basin swell, and the border between two atoms of one element moves easily. So a species' gain of Bader electrons overstates what the hole draws from the slab, most of all where its atom is bonded to the surface. A bond here is a distance within about 0.4 Å of the sum of two covalent radii.", "scale": "The calculation gives only differences, so each functional is made to match one measured line of each element, which no shift depends on: Br 3d5/2 at 77.36 eV in HBr gas (as given by Beach, 1985); Si 2p3/2 at 107.1 eV in SiH4 gas (our estimate from the 107.3 eV that Ozaki et al., 2016 give for Si 2p, which we take for the doublet's centre).", "known_errors": "Our lab check was on bare and ended faces of Si, Ge, diamond and SiC, small organic molecules on Si and Ge, and bare III–V faces. r²SCAN missed 31 measured shifts between two lines of one element in one sample by 0.12 eV on average, or 25% of their mean size (HSE06 by 0.12 eV and PBEsol by 0.14 eV), and by 0.6 at most, and had the right sign in 24 of the 25 of 0.2 eV or more. It missed 6 distances between lines of unlike elements by 0.17 eV on average, or 0.06% (HSE06 by 0.16 eV and PBEsol by 0.24 eV), and by 0.3 at most. In a change of those from one species or surface to another it missed by 0.23 eV, or 25% of the changes' mean size. That met our own marks. It had no case like this one, with such a species on this sort of substrate, so these values' errors may be larger. On the molecules by which we chose the PAW files, r²SCAN's shifts differed on average from those of all-electron PySCF, whose whole core relaxes, by 0.08 eV for Br (3%; 4 molecules; 0.01 eV in the final-state part alone) and 0.18 eV for Si (7%; 6 molecules; 0.11 eV in the final-state part alone). In tests on a few insulators and semiconductors, a line moved by 0.03 eV on average and 0.16 at most with the holes twice as far apart, at the same coverage (21 holes, in PBEsol); by 0.03 eV on average and 0.10 at most with a thicker slab (9 holes, in PBEsol); by 0.01 eV on average and 0.08 at most with a finer k-mesh (15 holes, in PBEsol); by 0.03 eV on average and 0.13 at most with a cutoff of 600 eV and exact projectors (9 holes, in r²SCAN). No shift of a surface species from a free molecule was checked against measurements, and such a one also has the error of the face's vacuum level. The lines are for this coverage, and include the field of the species in the other cells. In three PBEsol tests outside metals, a quarter of the coverage moved a line by 0.14 to 0.37 eV, or 14 to 27% of the species' change to the vacuum level. A line also depends on its structure: bonds 0.02 Å shorter moved one molecule's Hf 4f by 0.22 eV.", "substrate": {"about": "Its own lines are of a hole on one atom near the clean slab's middle, which is only 4 Å under its outermost atoms, moved by their initial-state shifts to the mean of that element's atoms there.", "binding_energy_eV": {"Si 2p3/2": {"r²SCAN": 103.85, "HSE06": 103.91, "PBEsol": 103.99}}, "standard_deviation_of_those_atoms'_levels_in_r²SCAN_eV": {"Si": 0.17}, "electronic_permittivity_in_the_slab's_middle_in_r²SCAN": 11.1, "change_of_the_vacuum_level_from_the_clean_face's_in_r²SCAN_eV": 0.34}, "lines": [{"line": "Br 3d5/2", "atom": "Br1", "which_is": "Br, bonded to Si of the surface", "atoms_like_it_with_itself": 2, "bond_lengths_ang": {"surface Si": [2.24]}, "height_over_the_clean_face's_outermost_heavy_atom_ang": 1.8, "binding_energy_eV": {"r²SCAN": 74.07, "HSE06": 74.03, "PBEsol": 74.04}, "shifts": [{"from": "free Br2's Br bonded to Br", "eV": {"r²SCAN": -3.4, "HSE06": -3.41, "PBEsol": -3.43}, "initial-state_part_in_r²SCAN_eV": -1.29, "final-state_part_in_r²SCAN_eV": -2.11}], "in_r²SCAN": {"bader_charge_without_and_with_the_hole_e": [-0.68, 0.03], "species'_gain_of_bader_electrons_with_the_hole": 0.26, "correction_for_the_hole's_images_already_included_eV": 2.61}}, {"line": "Si 2p3/2", "atom": "Si2", "which_is": "surface Si bonded to H and 2 Si, and to Br of the species", "atoms_like_it_with_itself": 2, "bond_lengths_ang": {"H": [1.48], "Si": [2.33, 2.33], "species Br": [2.24]}, "height_over_the_clean_face's_outermost_heavy_atom_ang": 0.0, "binding_energy_eV": {"r²SCAN": 104.82, "HSE06": 104.88, "PBEsol": 104.83}, "shifts": [{"from": "the substrate's own line", "eV": {"r²SCAN": 0.97, "HSE06": 0.96, "PBEsol": 0.84}, "initial-state_part_in_r²SCAN_eV": 0.54, "final-state_part_in_r²SCAN_eV": 0.43}], "in_r²SCAN": {"bader_charge_without_and_with_the_hole_e": [1.05, -0.03], "range_of_the_like_atoms'_initial-state_shifts_from_this_one_eV": [0.0, 0.13], "correction_for_the_hole's_images_already_included_eV": 2.42}}], "agreement_of_the_functionals": {"shifts_whose_sign_they_agree_on": 2, "shifts_whose_sign_they_disagree_on": 0, "their_mean_span": "0.08 eV, or 4% of the shifts' mean size"}, "clean_face's_top_atoms'_binding_energies_in_r²SCAN_eV": ["Si bonded to H and 3 Si, 0.0 Å deep: 104.12", "Si bonded to 4 Si, 1.2 Å deep: 103.87"], "structure": {"about": "In Å, with z along the outward normal. The atoms with lines are numbered, and the rest of the species and the slab's nearest atoms follow.", "cell_ang": [[10.872, 0.0, 0.0], [0.0, 10.872, 0.0], [0.0, 0.0, 22.0]], "atoms": ["Br1 0.00 0.00 0.00", "Si2 1.01 -1.01 -1.73", "Br 3.49 -3.49 0.47", "H 1.96 -1.96 -1.11", "Si 3.84 -3.84 -1.72", "Si 2.26 0.50 -2.99", "Si -0.50 -2.26 -2.99", "H 4.90 -4.90 -1.66", "H -2.09 2.09 -0.34"]}, "run_times": ["the ground state of a slab in VASP, in PBEsol and then r²SCAN, with its answer to a field (82 atoms): 359 s on 16 vCPUs (AMD EPYC).", "the ground state of a slab in VASP, in PBEsol and then r²SCAN and then HSE06 (82 atoms): 518 s on 16 vCPUs (AMD EPYC).", "a core hole of a slab in VASP, in PBEsol and then r²SCAN, 2 runs (82 atoms): 180 to 301 s each on 16 vCPUs (AMD EPYC, Intel Xeon).", "a core hole of a slab in VASP, in PBEsol and then r²SCAN and then HSE06, 2 runs (82 atoms): 248 to 319 s each on 16 vCPUs (AMD EPYC, Intel Xeon)."]}